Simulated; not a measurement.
{"formula": "Sc4NiAl", "space_group": "F-43m", "property": "Bader charges", "method": {"name": "r²SCAN, with Bader's analysis of the density", "program": "our DFT code", "known_error": "In our tests on over 100 crystals, our DFT code's and VASP's mean charges of an element differed by 0.01 e in the median, and by about 0.3 e at most, in perchlorates, where our DFT code's match a calculation with all the electrons."}, "notes": ["Sites are numbered by element in the order of the structure's list, and are given only where an element's atoms differ by 0.05 e or more.", "A Bader charge is not an oxidation state: in a salt it's usually smaller, and in an alloy it also counts how the atoms share the space.", "Our own script averages the atoms' charges, and gives any maximum of the density on a bond between two like atoms of a non-metal or metalloid to those atoms.", "Electrons between the atoms, as in an electride, count as an atom's unless the density has a maximum there."], "caution": "The crystal's structure or ground state is in some doubt; see the notes after the results.", "structure": {"cell": {"a": 12.474}, "sites": [["Sc", "16e", 0.1017, 0.1017, 0.1017], ["Sc", "24f", 0.3124, 0, 0], ["Sc", "24g", 0.5595, 0.25, 0.25], ["Ni", "16e", 0.8935, 0.8935, 0.8935], ["Al", "16e", 0.3302, 0.3302, 0.3302]], "relaxed_in": "r²SCAN", "starting_structure": "a calculated one from the Alexandria database"}, "values": {"mean_charges_e": {"Sc": 1.18, "Ni": -2.68, "Al": -1.73}, "charges_of_unlike_sites_e": {"Sc1": 1.34, "Sc2": 1.02, "Sc3": 1.24}, "mean_basin_volumes_Å3": {"Sc": 14.7, "Ni": 29.9, "Al": 30.0}, "electrons_outside_the_atoms_per_formula_unit": 0.31}, "ground_state": {"method": "r²SCAN", "program": "our DFT code", "energy_above_hull_meV_per_atom": 0, "magnetic_order": "ferromagnetic"}, "notes_on_the_results": {"notes": ["The density has maxima away from the nuclei, whose 0.31 electrons per formula unit belong to no atom.", "The basins leave out 2% of the cell, where the density is under 0.001 electrons per bohr³ or belongs to no atom.", "The remaining notes are on the crystal's structure and ground state.", "DFT often gives a metal weak moments that the real one lacks, so this one's may not be real."]}, "run_times": {"this_property": ["Our DFT code, r²SCAN single point with Bader charges (24 atoms, 6×6×6 k-mesh, spin-polarised): 75 s on 16 vCPUs (AMD EPYC)."]}}